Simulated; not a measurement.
{"formula": "Pd2Pt9Au", "space_group": "P4/mmm", "property": "Bader charges", "method": {"name": "r²SCAN, with Bader's analysis of the density", "program": "our DFT code", "known_error": "In our tests on over 100 crystals, our DFT code's and VASP's mean charges of an element differed by 0.01 e in the median, and by about 0.3 e at most, in perchlorates, where our DFT code's match a calculation with all the electrons."}, "notes": ["A Bader charge is not an oxidation state: in a salt it's usually smaller, and in an alloy it also counts how the atoms share the space.", "Our own script averages the atoms' charges, and gives any maximum of the density on a bond between two like atoms of a non-metal or metalloid to those atoms.", "Electrons between the atoms, as in an electride, count as an atom's unless the density has a maximum there.", "The values leave out spin–orbit coupling."], "caution": "The crystal's structure or ground state is in some doubt; see the notes after the results.", "values": {"mean_charges_e": {"Pd": 0.19, "Pt": -0.05, "Au": 0.06}, "mean_basin_volumes_Å3": {"Pd": 13.5, "Pt": 15.8, "Au": 15.4}}, "structure": {"cell": {"a": 3.948, "c": 11.838}, "sites": [["Pd", "2g", 0, 0, 0.3355], ["Pt", "1c", 0.5, 0.5, 0], ["Pt", "2e", 0, 0.5, 0.5], ["Pt", "2h", 0.5, 0.5, 0.3352], ["Pt", "4i", 0, 0.5, 0.1705], ["Au", "1a", 0, 0, 0]], "relaxed_in": "r²SCAN", "starting_structure": "a calculated one from the Alexandria database"}, "ground_state": {"method": "r²SCAN", "program": "our DFT code", "energy_above_hull_meV_per_atom": 30, "magnetic_order": "ferromagnetic", "kind_of_order_is_decided_in_this_method": false}, "notes_on_the_results": {"notes": ["The remaining notes are on the crystal's structure and ground state.", "The magnetic order is undecided, since the lowest states are too close to rank with confidence. DFT often gives a metal weak moments that the real one lacks, so this one's may not be real.", "The moments vanish in a run with spin–orbit coupling, so the magnetic order that is given may exist only without it."]}, "run_times": {"this_property": ["Our DFT code, r²SCAN single point with Bader charges (12 atoms, 648 k-points, spin-polarised): 89 s on 16 vCPUs (Intel Xeon)."]}}